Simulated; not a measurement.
{"formula": "C4H11N9O8", "space_group": "P-1", "property": "Bader charges", "method": {"name": "r²SCAN+rVV10, with Bader's analysis of the density", "program": "our DFT code", "known_error": "In our tests on over 100 crystals, our DFT code's and VASP's mean charges of an element differed by 0.01 e in the median, and by about 0.3 e at most, in perchlorates, where our DFT code's match a calculation with all the electrons."}, "notes": ["Sites are numbered by element in the order of the structure's list, and are given only where an element's atoms differ by 0.05 e or more.", "A Bader charge is not an oxidation state: in a salt it's usually smaller, and in an alloy it also counts how the atoms share the space.", "Our own script averages the atoms' charges, and gives any maximum of the density on a bond between two like atoms of a non-metal or metalloid to those atoms.", "The remaining notes are on the crystal's structure and ground state.", "In a crystal of molecules, the gap in r²SCAN+rVV10 was typically 35 to 45% narrower than by G₀W₀ in our tests."], "structure": {"cell": {"a": 6.146, "b": 8.436, "c": 12.527, "alpha": 109.05, "beta": 103.93, "gamma": 94.28}, "sites": [["C", "2i", 0.2232, 0.3616, 0.3065], ["C", "2i", 0.2426, 0.3109, 0.4582], ["C", "2i", 0.2574, 0.23, 0.5437], ["C", "2i", 0.2727, 0.031, 0.6172], ["H", "2i", 0.1753, 0.9579, 0.1174], ["H", "2i", 0.1194, 0.2698, 0.9229], ["H", "2i", 0.2186, 0.8197, 0.2428], ["H", "2i", 0.219, 0.7068, 0.3232], ["H", "2i", 0.229, 0.783, 0.0443], ["H", "2i", 0.2491, 0.9656, 0.433], ["H", "2i", 0.2551, 0.5733, 0.5627], ["H", "2i", 0.2801, 0.2148, 0.7888], ["H", "2i", 0.2832, 0.5353, 0.9165], ["H", "2i", 0.3182, 0.6724, 0.8584], ["H", "2i", 0.3864, 0.32, 0.9769], ["O", "2i", 0.1615, 0.8387, 0.1079], ["O", "2i", 0.2109, 0.1986, 0.1187], ["O", "2i", 0.2032, 0.4687, 0.1602], ["O", "2i", 0.243, 0.822, 0.3239], ["O", "2i", 0.2576, 0.3248, 0.9144], ["O", "2i", 0.2863, 0.6942, 0.7097], ["O", "2i", 0.3079, 0.963, 0.8104], ["O", "2i", 0.3342, 0.6566, 0.9334], ["N", "2i", 0.2112, 0.3414, 0.1862], ["N", "2i", 0.2299, 0.2319, 0.3457], ["N", "2i", 0.2304, 0.5137, 0.384], ["N", "2i", 0.242, 0.4791, 0.4817], ["N", "2i", 0.2581, 0.0609, 0.5165], ["N", "2i", 0.2736, 0.8706, 0.6153], ["N", "2i", 0.2693, 0.3071, 0.6549], ["N", "2i", 0.2789, 0.1817, 0.6998], ["N", "2i", 0.2909, 0.8485, 0.7166]], "relaxed_in": "r²SCAN+rVV10", "starting_structure": "a measured one from the Crystallography Open Database"}, "values": {"mean_charges_e": {"C": 1.34, "H": 0.62, "O": -0.88, "N": -0.58}, "charges_of_unlike_sites_e": {"C1": 1.46, "C2": 1.11, "C3": 1.16, "C4": 1.64, "H1": 0.62, "H2": 0.64, "H3": 0.65, "H4": 0.63, "H5": 0.65, "H6": 0.61, "H7": 0.56, "H8": 0.59, "H9": 0.64, "H10": 0.63, "H11": 0.64, "O1": -1.24, "O2": -0.47, "O3": -0.45, "O4": -1.27, "O5": -1.25, "O6": -0.61, "O7": -0.49, "O8": -1.25, "N1": 0.38, "N2": -1.19, "N3": -0.66, "N4": -0.83, "N5": -1.36, "N6": -0.66, "N7": -0.68, "N8": -0.84, "N9": 0.63}, "mean_basin_volumes_Å3": {"C": 5.8, "H": 1.8, "O": 17.2, "N": 12.0}}, "ground_state": {"method": "r²SCAN+rVV10", "program": "our DFT code", "energy_above_hull_meV_per_atom": 342, "magnetic_order": "none"}, "notes_on_the_results": {"notes": ["The remaining notes are on the crystal's structure and ground state.", "Its volume ends 7% smaller than in the measured structure from which it began. The calculation leaves out thermal and zero-point expansion."]}, "run_times": {"this_property": ["Our DFT code, r²SCAN+rVV10 single point with Bader charges (64 atoms, 72 k-points): 66 s on 16 vCPUs (Intel Xeon)."]}}